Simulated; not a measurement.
{"formula": "Y3Pd2Ag3", "space_group": "P-62m", "property": "electric field gradients and quadrupole couplings", "method": {"name": "r²SCAN", "program": "our DFT code", "known_error": "In our tests on 74 crystals, 83 quadrupole couplings of various elements lay typically 10% from the measured ones, and within 25% four times in five, though small ones can be far off."}, "notes": ["The gradients are for atoms at rest. Vzz is the tensor's principal value of largest size. A coupling is the size of eQVzz/h, for the isotope's tabulated quadrupole moment Q (Stone, IAEA, INDC(NDS)-0833, 2021).", "The gradient at Pd is what is left of large parts that cancel. In our repeats of gradients over 0.3 × 10²¹ V/m² that passed our other checks, our DFT code's and VASP's sizes differed by over a quarter at 3 of 36 sites of Pd and 12 of 55 of Pt."], "caution": "Some of these results are doubtful; see the notes after them.", "values": {"sites": {"Y": {"Vzz_1e21_V_per_m2": 5.04, "asymmetry": 0.03}, "Pd": {"Vzz_1e21_V_per_m2": 10.2, "asymmetry": 0.0, "Vzz_axis": "along c", "isotope": "105Pd", "quadrupole_coupling_size_MHz": 163, "highest_NQR_line_MHz": 48.9}, "Ag": {"Vzz_1e21_V_per_m2": 9.36, "asymmetry": 0.27}}}, "structure": {"cell": {"a": 7.384, "c": 3.688}, "sites": [["Y", "3f", 0.4067, 0, 0], ["Pd", "2d", "1/3", "2/3", 0.5], ["Ag", "3g", 0.7722, 0, 0.5]], "relaxed_in": "r²SCAN", "starting_structure": "a calculated one from the Alexandria database"}, "ground_state": {"method": "r²SCAN", "program": "our DFT code", "energy_above_hull_meV_per_atom": 11, "magnetic_order": "none"}, "notes_on_the_results": {"notes": ["By Löwdin's projections, Pd's d orbitals hold 9.34 electrons, and dxy + dx²−y² − (dxz + dyz)/2 − dz² is +0.02, with z along the axis of Vzz. These counts move charge from anions to cations, so they compare only between sites with like neighbours, and to about 0.03 electron. A positive imbalance makes Vzz more positive, but uneven p orbitals, which aren't counted, often outweigh it.", "At Y and Ag, a coarser mesh of k-points may change the gradient by up to a quarter, or by 0.04 × 10²¹ V/m² where it is small."]}, "run_times": {"this_property": ["Our DFT code, r²SCAN single point with electric field gradients (8 atoms, 2,662 k-points): 19 s on 16 vCPUs (AMD EPYC).", "Our DFT code, r²SCAN single point with electric field gradients (8 atoms, 1,377 k-points): 37 s on 4 vCPUs (AMD EPYC).", "Our DFT code, r²SCAN single point (8 atoms, 686 k-points): 32 s on 4 vCPUs (AMD EPYC).", "Together these used 9.7 vCPU-minutes."]}}